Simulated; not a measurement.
{"material": "amorphous Ta₆₂La₃₈ oxide", "nominal_atomic_percent": {"La": 12.18, "O": 67.95, "Ta": 19.87}, "how_its_cells_were_made": "The learned potential PET-MAD-S 1.6 cooled 6 melts of about 100 atoms (starting temperature 4200 to 4500 K) at 93 to 98 K/ps, with its pressure corrected to DFT's, to 45% of their starting temperature, and then to 300 K in a few ps. VASP, in r²SCAN+rVV10 without spin, then relaxed each glass's atoms and volume at 0 K. Springs kept the hot anions from pairing. So fast a quench leaves more disorder than a real glass has, and the composition may really crystallise or unmix.", "cell": "Number 5 of 6. One cell's values scatter about the glass's.", "atoms_in_the_cell": {"La": 13, "O": 67, "Ta": 19}, "structure": {"method": "A learned potential's quench, last relaxed in r²SCAN+rVV10 by our DFT code.", "cubic_cell_side_angstrom": 11.146, "positions_angstrom": {"La": [[8.68, 0.67, 4.02], [4.34, 0.9, 8.23], [8.53, 2.15, 8.47], [5.1, 8.38, 0.28], [0.37, 10.04, 5.87], [10.87, 2.32, 0.26], [6.8, 6.18, 8.12], [9.34, 6.93, 5.36], [2.5, 2.07, 4.39], [2.52, 8.07, 3.51], [9.19, 8.81, 9.63], [2.64, 5.22, 9.55], [3.51, 8.38, 8.04]], "O": [[3.22, 6.98, 5.69], [6.82, 2.3, 3.81], [10.75, 1.15, 4.9], [5.83, 3.05, 1.17], [2.14, 1.34, 8.57], [11.0, 4.61, 0.97], [7.91, 10.81, 8.18], [10.44, 0.64, 2.0], [2.2, 0.68, 2.15], [3.72, 10.49, 10.03], [1.52, 4.51, 7.62], [8.0, 7.78, 3.5], [4.27, 3.27, 8.93], [10.97, 9.27, 0.6], [8.4, 4.85, 0.84], [7.93, 8.12, 7.25], [5.3, 9.95, 7.11], [3.13, 9.74, 5.09], [4.27, 2.93, 3.06], [4.64, 5.76, 3.31], [4.07, 1.03, 5.98], [4.65, 4.93, 0.05], [8.5, 2.39, 5.97], [8.86, 6.5, 9.33], [6.19, 1.46, 9.92], [10.03, 6.01, 3.1], [1.38, 9.09, 9.68], [7.4, 0.69, 1.93], [0.61, 9.67, 3.46], [6.9, 4.02, 9.36], [2.51, 4.59, 1.84], [5.52, 7.73, 9.31], [10.3, 3.17, 7.38], [1.27, 0.32, 10.98], [10.86, 1.35, 9.07], [9.69, 3.81, 9.88], [0.66, 3.48, 3.64], [4.72, 8.37, 2.75], [0.35, 7.65, 5.84], [4.46, 5.63, 7.63], [5.92, 6.65, 5.44], [2.08, 10.3, 7.51], [8.75, 1.03, 10.72], [9.23, 7.25, 0.65], [9.26, 3.39, 3.97], [1.27, 3.43, 9.95], [0.3, 6.55, 10.34], [7.39, 5.25, 3.6], [6.52, 6.9, 1.66], [9.05, 9.89, 5.56], [6.13, 9.09, 4.77], [5.72, 3.91, 5.64], [10.94, 5.01, 5.71], [6.78, 0.21, 5.53], [2.4, 9.38, 1.22], [1.84, 6.88, 7.87], [1.21, 6.91, 1.74], [1.49, 6.08, 4.1], [4.7, 0.36, 3.53], [7.28, 9.66, 10.89], [8.15, 5.08, 6.29], [10.64, 10.09, 8.19], [3.68, 2.06, 0.0], [3.04, 7.33, 10.67], [1.22, 2.36, 6.26], [5.17, 0.14, 1.01], [2.85, 4.43, 5.46]], "Ta": [[7.53, 3.9, 4.95], [1.32, 7.94, 0.13], [5.7, 1.61, 2.54], [1.46, 5.96, 6.2], [1.03, 10.84, 9.02], [0.89, 2.78, 8.18], [7.13, 0.32, 0.07], [10.5, 3.02, 5.42], [0.59, 5.17, 2.7], [4.31, 4.5, 1.96], [3.24, 0.36, 0.45], [5.47, 3.34, 10.31], [4.8, 10.55, 5.23], [9.77, 5.48, 10.68], [7.44, 9.91, 6.64], [6.1, 7.44, 3.68], [8.35, 6.33, 2.02], [4.44, 5.38, 5.8], [0.65, 10.53, 1.81]]}}, "density": {"method": "The volume that VASP's r²SCAN+rVV10 gave after the learned potential's quench.", "known_error": "It was 4% from the measured density (root mean square) in 45 oxide glasses and dense films.", "g_per_cm3": 7.57}, "thermal_conductivity": {"method": "Calculated by the harmonic theory of Allen and Feldman, in r²SCAN+rVV10 without spin, by our plane-wave PAW DFT code. That relaxed the cell's atoms again at its volume, to 0.003 eV/Å, and found its force constants by perturbation theory, at 500 eV and Γ. They were interpolated to 4×4×4 wavevectors, with the long-ranged forces of the Born charges. A mode's diffusivity sums its couplings to the others by the heat flux, and we gave that sum's delta function a Gaussian's standard deviation of 1 meV, which is four spacings of the lower half of the modes. The modes have Bose–Einstein statistics, and the structure is frozen at every temperature. Anharmonicity, the long free paths of sound waves, any electrons' heat and a film's interfaces are left out.", "known_error": "It usually reads low, and it failed its check on films. For about 55 bulk oxide glasses at room temperature, it gave a median 0.8 of the measured value, and 0.65 to 1.1 for eight in ten. About a quarter of those were measured as diffusivities, which we multiplied by our own heat capacities. For 19 oxide and nitride films the median was 0.8 too, but that range was 0.5 to 1.6, and it predicted the changes between one laboratory's films no better than assuming none. In–Zn and In–Ga–Zn oxides read 0.45 to 0.75, and no oxide of Hf or Zr could be checked. Other temperatures are nearly unchecked, and the cold values can be much lower still, as Si₃N₄'s was at 100 K.", "at_300_k_w_per_m_k": 0.721, "along_x_y_and_z_at_300_k_w_per_m_k": [0.724, 0.729, 0.711], "by_temperature_w_per_m_k": {"100 K": 0.38, "150 K": 0.509, "200 K": 0.604, "250 K": 0.672, "300 K": 0.721, "400 K": 0.782, "500 K": 0.817, "600 K": 0.837}}, "dielectric_response": {"method": "Perturbation theory in r²SCAN+rVV10 by our DFT code, on a shifted 2×2×2 mesh, with the ions' part from the harmonic modes at Γ. One soft mode can dominate that part in a cell.", "known_error": "These weren't themselves checked against measurements. In 356 oxide cells both constants were a median 2% above those of a method in VASP, whose static constant erred by about 25% against measured oxides. That one was 1.6 to 1.8 times too high for five of nine films with much La or Zr, and only 0.4 to 0.6 of the four highest measured constants, those of Nb₂O₅, SrTa₂O₆, LaLuO₃ and a bismuth borate.", "electronic_dielectric_constant": 4.38, "static_dielectric_constant": 26.7, "mean_born_charges_e": {"La": 4.39, "O": -2.5, "Ta": 5.82}}, "run_times": ["r²SCAN+rVV10 relaxation, perturbation theory with a field and Allen–Feldman sums in our DFT code (99 atoms): 716 s on 16 vCPUs (AMD EPYC)."]}